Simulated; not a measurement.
{"formula": "MoO3", "space_group": "Pc", "property": "Pockels effect", "method": {"name": "r²SCAN perturbation theory for χ⁽²⁾, the Raman tensors, the Born charges and the vibrations at Γ, in a clamped cell at 0 K and at low optical frequency", "program": "The DFT code, with our own scripts for combining those by Veithen, Gonze and Ghosez's formula", "known_error": "In our tests on ten bulk crystals with gaps over 1.5 eV in r²SCAN, a main entry was typically 16% from the measured one and 0.6 to 1.3 times it, but three or four times off against films of AlN and GaN, and other entries were rougher."}, "notes": ["r is in Voigt's notation, with x along a, y along b and z normal to both. Symmetry gives the entries that aren't listed, and all change sign in the inverted crystal.", "Each largest value is over all polarisations of the light and directions of the field. The field's sense, which isn't given, is the one that makes r positive, and its parts' signs follow that.", "A field E changes the refractive index n by −n³rE/2.", "A direction in square brackets is a lattice vector's.", "The electrons' and the ions' parts are given for the six largest entries only.", "The remaining notes are on the crystal's structure and ground state.", "The gap in r²SCAN is typically 20 to 30% too narrow, by our tests."], "caution": "The crystal's structure or ground state is in some doubt; see the notes after the results.", "structure": {"cell": {"a": 5.341, "b": 5.375, "c": 9.215, "beta": 124.83}, "sites": [["Mo", "2a", 0, 0.2418, 0], ["Mo", "2a", 0.4997, 0.2448, 0.4857], ["O", "2a", 0.2611, 0.4668, 0.4858], ["O", "2a", 0.3242, 0.0316, 0.9849], ["O", "2a", 0.3841, 0.2579, 0.264], ["O", "2a", 0.7641, 0.2426, 0.7688], ["O", "2a", 0.8202, 0.4669, 0.0487], ["O", "2a", 0.8862, 0.0355, 0.5488]], "relaxed_in": "r²SCAN", "starting_structure": "a calculated one from the Materials Project"}, "values": {"largest_r_pm_per_V": 37.5, "largest_n3r_pm_per_V": 441, "largest_n3r_over_the_permittivity_along_the_field_pm_per_V": 24.6, "of_the_largest_r": {"light_polarised": "at θ = 88° from z and φ = 43° from x", "field": "at θ = 82° from z and φ = −126° from x", "electrons_part_pm_per_V": 6.98, "ions_part_pm_per_V": 30.5, "clamped_permittivity_along_the_field": 23.0, "vibrations_that_give_most": [{"frequency_cm-1": 62, "part_pm_per_V": 8.81, "kinetic_energy": "96% on O"}, {"frequency_cm-1": 684, "part_pm_per_V": 5.77, "kinetic_energy": "92% on O"}]}, "of_the_largest_n3r": {"light_polarised": "at θ = 87° from z and φ = 132° from x", "field": "at θ = 81° from z and φ = 125° from x", "refractive_index": 2.292, "r_pm_per_V": 36.6, "electrons_part_pm_per_V": 6.69, "ions_part_pm_per_V": 30.0, "vibrations_that_give_most": [{"frequency_cm-1": 62, "part_pm_per_V": 8.89, "kinetic_energy": "96% on O"}, {"frequency_cm-1": 684, "part_pm_per_V": 5.73, "kinetic_energy": "92% on O"}]}, "of_the_largest_n3r_over_the_permittivity": {"light_polarised": "along [110]", "field": "at θ = 72° from z and φ = 24° from x", "refractive_index": 2.273, "r_pm_per_V": 28.2, "electrons_part_pm_per_V": 6.41, "ions_part_pm_per_V": 21.8, "clamped_permittivity_along_the_field": 13.5, "vibrations_that_give_most": [{"frequency_cm-1": 62, "part_pm_per_V": 4.18, "kinetic_energy": "96% on O"}, {"frequency_cm-1": 684, "part_pm_per_V": 2.72, "kinetic_energy": "92% on O"}]}, "r_pm_per_V": {"r33": -35.1, "r62": -30.1, "r11": -25.0, "r21": -17.7, "r31": 6.68, "r23": 5.54, "r13": 5.39, "r53": -4.63, "r42": -2.64, "r51": -1.97}, "electrons_parts_pm_per_V": {"r33": -7.01, "r62": -4.9, "r11": -6.26, "r21": -4.07, "r31": -0.44, "r23": -0.36}, "ions_parts_pm_per_V": {"r33": -28.1, "r62": -25.2, "r11": -18.7, "r21": -13.6, "r31": 7.12, "r23": 5.91}, "refractive_indices_for_light_polarised": {"at θ = 58° from z and φ = 0° from x": 2.112, "at θ = 32° from z and φ = 180° from x": 2.378, "along b": 2.38}}, "measured": ["Measured on MoO3 (Pnma): refractive index 2.3."], "ground_state": {"method": "r²SCAN", "program": "dft", "energy_above_hull_meV_per_atom": 15, "magnetic_order": "none"}, "notes_on_the_results": {"notes": ["The electrons' response keeps r²SCAN's own gap, which is about 2.6 eV on its k-mesh, though a mesh can miss the band edges. The cell is clamped, as above its acoustic resonances, so the part that a piezoelectric strain adds is left out.", "The remaining notes are on the crystal's structure and ground state.", "The crystal's relaxation began in space group P1 with 16 atoms in the primitive cell, and ended within 0.03 Å of the higher symmetry of space group Pc.", "The crystal lies 15 meV per atom above another structure of this formula, one from the Materials Project in space group P2_1/c."]}, "run_times": {"this_property": ["r²SCAN DFPT Raman tensors and χ⁽²⁾ with their ground state (16 atoms, 75 k-points, further k-points of its own for the field's response): 3.1 min on 16 vCPUs (AMD EPYC).", "r²SCAN DFPT Γ-point phonons, permittivity and Born charges with their ground state (16 atoms, 64 k-points, further k-points of its own for the field's response): 74 s on 16 vCPUs (AMD EPYC).", "r²SCAN DFPT Γ-point phonons with their ground state (16 atoms, 256 k-points): 3.5 min on 16 vCPUs (AMD EPYC).", "Together these used 2.1 vCPU-hours."]}}